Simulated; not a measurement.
{"formula": "BiAsO4", "space_group": "P2_1/c", "property": "point defect", "of": {"defect": "interstitial H"}, "method": {"name": "r²SCAN supercell at one k-point, searched from several starting structures in PBEsol, corrected for its size, and set against HSE06's band edges", "program": "VASP 6.6.1, with our DFT code for the band edges and the permittivity, and pydefect 0.10.1 for the correction", "known_error": "Hydrogen's levels were 0.07 eV from measured ones on average in eight semiconductors, though in wide gaps it came out deep where a shallow state is also seen; formation energies were 0.5 eV off for Schottky and Frenkel pairs, nearly all in halides, and a like calculation of neutral oxygen vacancies was 0.8 eV off."}, "notes": ["Charges from +1 to −1 were calculated, in a supercell of 72 atoms whose images lie 9.9 Å apart. There, at one mean-value k-point, away from Γ, VASP relaxed eleven defect structures with PBEsol, and then, with r²SCAN, the best at each charge that the defect held. A relaxation stops, often at its first step in the second functional, once it is predicted to gain under 4 meV more in the first or 8 meV in the second, and that gain is counted. One that runs out of steps may have up to 50 meV left. The size correction (after Kumagai and Oba) uses a static permittivity of 23 to 73 by axis.", "Only its likeliest places were calculated, so a lower one may have been missed. Only the nearest neighbours are listed, so longer bonds may be left out. In such a compound of Bi, HSE06's gap may be too wide as well as too narrow, and the levels' depths err with it. The edges' error also passes into the formation energies of charged states, and of those with a shallow or localised carrier.", "The remaining notes are on the crystal's structure and ground state.", "With spin–orbit coupling a gap in r²SCAN is usually too narrow, so it needn't be nearer the real one than the gap without."], "caution": "Some of these results are doubtful; see the notes after them.", "structure": {"cell": {"a": 6.744, "b": 7.206, "c": 8.301, "beta": 126.66}, "sites": [["Bi", "4e", 0.1971, 0.1323, 0.2824], ["As", "4e", 0.3137, 0.6636, 0.202], ["O", "4e", 0.1347, 0.6433, 0.6124], ["O", "4e", 0.1629, 0.5035, 0.2372], ["O", "4e", 0.3599, 0.6018, 0.0267], ["O", "4e", 0.3878, 0.2076, 0.1084]], "relaxed_in": "r²SCAN", "starting_structure": "a measured one from the Crystallography Open Database"}, "values": {"host_band_gap_eV": 4.82, "stable_charges": [1, -1], "transition_levels": [{"charges": "+1/-1", "above_valence_band_eV": 3.53, "below_conduction_band_eV": 1.29}], "formation_energy_with_fermi_level_at_valence_band_top_eV": {"+1": -2.09, "0": 1.62, "-1": 4.96}, "formation_energy_with_fermi_level_in_mid_gap_eV": 0.32, "growth_for_these_energies": {"favours_the_defect": "most", "chemical_potentials_from_elements_at_0_K_eV": {"H": -0.71}, "in_equilibrium_with": ["H₂ gas at 1000 K and 1 bar"]}, "capture_of_a_carrier": {"charge_before": -1, "captures": "hole", "zero_phonon_line_eV": 3.34, "relaxation_energy_eV": 2.78, "mean_phonon_energy_meV": null, "huang_rhys_factor": null, "classical_barrier_to_nonradiative_capture_eV": null, "emission_peak_if_radiative_eV": null, "emission_width_at_300_K_eV": null}}, "ground_state": {"method": "r²SCAN", "program": "our DFT code", "energy_above_hull_meV_per_atom": 0, "magnetic_order": "none"}, "notes_on_the_results": {"notes": ["Aligned by the mean electrostatic potential, HSE06's valence-band top lies 0.63 eV below r²SCAN's, and its conduction-band bottom 0.27 eV above r²SCAN's, whose gap is 3.92 eV with the supercell's settings. These values leave out spin–orbit coupling, which narrows the ground state's gap by 0.48 eV. Unless it is said below, a deep level stays put while those edges move, so its depth changes by that edge's shift.", "The level (+1/−1) takes more than one electron at once (negative U), and there the charge 0 lies 0.19 eV higher.", "At a charge of +1, it has 1 O at 1.04 Å. At a charge of −1, it has 1 As at 1.51 Å.", "At a charge of −1 the defect can capture a hole from the valence-band top, which frees 3.34 eV. The atoms then rearrange, by 8.1 amu^½ Å in mass-weighted distance, and give 2.78 eV to phonons, so the emission peaks at 0.56 eV. Of that relaxation, 0.29 eV is the correction for the cell's size, mostly for the ions' polarisation beyond it. The motion and its forces are only those within the cell. An atom moves by 1.5 Å or more, so that distance is too long if a like site lies nearer. By the forces that set off that motion, the phonons' mean energy is 19 meV, and so the Huang–Rhys factor is 149. That makes the band 0.54 eV wide at half its height in the cold, and 0.91 eV at 300 K. The two states' parabolas cross 0.03 eV up, which is the classical barrier to capture without light. Any error in HSE06's gap passes into these energies. This capture is at the level (0/−1), 3.34 eV above the valence-band top and 1.48 eV below the conduction-band bottom. That isn't among the levels above, since the state at a charge of 0 misses being stable by 0.19 eV where it comes nearest. In that state, with one unpaired electron and 80% of the atoms' spin on one As and two O, it has 1 O at 1.00 Å. One pair of parabolas doesn't describe so long a move, so the phonons' energy, the Huang–Rhys factor and the barrier can't be trusted. By these energies so much of what the capture frees goes to phonons that it would hardly give light, so its peak and width are only for information. The hole is taken from its band's edge, though by this method it first traps itself in this crystal, by 0.53 eV, which would lower the zero-phonon line by as much. In our tests in GaN, this method's emission peaks were 0.15 to 0.9 eV too low.", "H₂ is taken as no richer than at 1000 K and 1 bar, and all else is at 0 K. Steam and hydrogen's other gaseous compounds are counted only as solids at 0 K, so in a crystal that hydrogen reduces easily the true formation energy is higher. With the Fermi level less than 2.09 eV above the valence-band top its energy is below zero, so it would form until it had pushed the Fermi level back.", "Another form of this crystal is 1 meV per atom lower, so this one may be unstable to a distortion that this supercell can't hold.", "The remaining notes are on the crystal's structure and ground state.", "Without spin–orbit coupling, a wide gap in r²SCAN of an oxide of Bi is typically within about 10% of the measured edge of absorption."]}, "run_times": {"this_property": ["Our DFT code, r²SCAN single point (24 atoms, 36 k-points): 14 s on 4 vCPUs (AMD EPYC).", "Our DFT code, HSE06 single point with band energies (24 atoms, 20 k-points, bands at 5 k-points): 2.2 min on 16 vCPUs (AMD EPYC).", "Our DFT code, r²SCAN single point with band energies (24 atoms, 60 k-points, bands at 4 k-points): 23 s on 4 vCPUs (AMD EPYC).", "Our DFT code, r²SCAN DFPT Γ-point phonons, permittivity and Born charges with their ground state (24 atoms, 36 k-points, further k-points of its own for the field's response): 76 s on 16 vCPUs (AMD EPYC).", "pydefect, finite-size charge corrections, 12 runs: 2 to 3 s each on 4 vCPUs (AMD EPYC), summing to 27 s.", "Its runs, timed or not, include those on the perfect crystal, and any on an element, but not those behind its hull of competing phases."]}}